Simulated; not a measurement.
{"formula": "MgCdTe2", "space_group": "Cm", "property": "effective masses", "method": {"name": "r²SCAN+rVV10 without spin–orbit coupling or phonons, as the bare bands' conductivity masses, averaged over each edge's carriers at 300 K", "program": "The DFT code and BoltzTraP2 26.3.1", "known_error": "In our tests against HSE06 with spin–orbit coupling, r²SCAN's mean masses were 8% off for the electrons of 12 semiconductors and 13% off for the holes of nine, which were mostly too light."}, "notes": ["A carrier's mass is the harmonic mean over directions.", "The distance to the next band is the least at one k-point, among the states within 0.1 eV of the edge.", "Spin–orbit coupling on its heavy atoms can change the masses markedly.", "The remaining notes are on the crystal's structure and ground state.", "The gap in r²SCAN+rVV10 is typically 20 to 30% too narrow, by our tests.", "With spin–orbit coupling a gap in r²SCAN+rVV10 is usually too narrow, so it needn't be nearer the real one than the gap without."], "values": {"electron_mass_mₑ": 0.17, "electron_masses_by_direction_mₑ": {"along b": 0.16, "at 3° from the normal to the ab plane": 0.17, "at 3° from a": 0.18}, "electron_density_of_states_mass_mₑ": 0.16, "effective_density_of_conduction_states_at_300_K_per_cm3": 1.6e+18, "conduction_bottom_at": "Γ", "distance_to_the_next_conduction_band_eV": 0.68, "hole_mass_mₑ": 0.78, "hole_masses_by_direction_mₑ": {"along b": 0.57, "at 17° from the normal to the ab plane": 0.83, "at 17° from a": 1.1}, "hole_density_of_states_mass_mₑ": 1.5, "effective_density_of_valence_states_at_300_K_per_cm3": 4.8e+19, "valence_top_at": "Γ", "distance_to_the_next_valence_band_eV": 0.0}, "structure": {"cell": {"a": 15.197, "b": 4.586, "c": 7.92, "beta": 100.07}, "sites": [["Mg", "2a", 0, 0, 0], ["Mg", "2a", 0.2507, 0, 0.7508], ["Cd", "2a", 0.5011, 0, 0.5003], ["Cd", "2a", 0.7504, 0, 0.2471], ["Te", "2a", 0.065, 0, 0.6922], ["Te", "2a", 0.3123, 0, 0.4398], ["Te", "2a", 0.5613, 0, 0.1826], ["Te", "2a", 0.814, 0, 0.9322]], "relaxed_in": "r²SCAN+rVV10", "starting_structure": "a calculated one from the Alexandria database"}, "ground_state": {"method": "r²SCAN+rVV10", "program": "dft", "energy_above_hull_meV_per_atom": 2, "magnetic_order": "none"}, "run_times": {"this_property": ["r²SCAN+rVV10 single point with band energies, 5 runs (8 atoms, 36 k-points): from 9 s (bands at 64 k-points) to 19 s (bands at 281 k-points) on 16 vCPUs (AMD EPYC), summing to 69 s.", "BoltzTraP2, band interpolation and Boltzmann transport (8 atoms, 5 bands, 580 irreducible k-points): 7 s on 4 vCPUs (AMD EPYC).", "Together these used 19 vCPU-minutes."]}}